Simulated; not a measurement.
{"formula": "C13H19NO2", "space_group": "Cc", "property": "effective masses", "method": {"name": "r²SCAN+rVV10 without spin–orbit coupling or phonons, as the bare bands' conductivity masses, averaged over each edge's carriers at 300 K", "program": "The DFT code and BoltzTraP2 26.3.1"}, "notes": ["A carrier's mass is the harmonic mean over directions.", "The distance to the next band is the least at one k-point, among the states within 0.1 eV of the edge.", "A density-of-states mass gives the effective density of states at 300 K, and can lie under the conductivity mass where a band isn't parabolic.", "Values are capped at 50 mₑ. A heavier mass is only rough, and the interpolation's noise can make it far too light.", "Coordinates of k are in the reciprocal axes of the conventional cell.", "The remaining notes are on the crystal's structure and ground state.", "In a crystal of molecules, the gap in r²SCAN+rVV10 was typically 35 to 45% narrower than by G₀W₀ in our tests."], "values": {"electron_mass_mₑ": 3.9, "electron_masses_by_direction_mₑ": {"at 3° from a": 1.8, "at 3° from the normal to the ab plane": 5.0, "along b": "over 50"}, "electron_density_of_states_mass_mₑ": 5.7, "effective_density_of_conduction_states_at_300_K_per_cm3": 3.4e+20, "conduction_bottom_at": "zone-boundary point k = (0.5, 0.5, 0)", "distance_to_the_next_conduction_band_eV": 0.01, "hole_mass_mₑ": 30, "hole_masses_by_direction_mₑ": {"along c": 12, "along b": "over 50", "normal to the bc plane": "over 50"}, "hole_density_of_states_mass_mₑ": 18, "effective_density_of_valence_states_at_300_K_per_cm3": 1.9e+21, "valence_top_at": "zone-boundary point k = (0.5, 0.5, 0)", "distance_to_the_next_valence_band_eV": 0.0}, "structure": {"cell": {"a": 5.898, "b": 16.799, "c": 11.359, "beta": 96.52}, "sites": [["C", "4a", 0, 0.0337, 0], ["C", "4a", 0.0189, 0.4059, 0.7916], ["C", "4a", 0.0258, 0.1004, 0.8135], ["C", "4a", 0.015, 0.3421, 0.8865], ["C", "4a", 0.1182, 0.0493, 0.9035], ["C", "4a", 0.1579, 0.4491, 0.6127], ["C", "4a", 0.1962, 0.3815, 0.4185], ["C", "4a", 0.257, 0.3227, 0.9405], ["C", "4a", 0.2653, 0.2596, 0.0366], ["C", "4a", 0.2873, 0.4319, 0.5093], ["C", "4a", 0.312, 0.3653, 0.3217], ["C", "4a", 0.3905, 0.3632, 0.7473], ["C", "4a", 0.3966, 0.2988, 0.8411], ["H", "4a", -0.0204, 0.4627, 0.5823], ["H", "4a", 0.0362, 0.295, 0.632], ["H", "4a", 0.0734, -0.0063, 0.0693], ["H", "4a", 0.0298, 0.3549, 0.4226], ["H", "4a", 0.0731, 0.2125, 0.3769], ["H", "4a", 0.0898, 0.4614, 0.8326], ["H", "4a", 0.0791, 0.1601, 0.6738], ["H", "4a", 0.1356, 0.2729, 0.0963], ["H", "4a", 0.2311, 0.5018, 0.6605], ["H", "4a", 0.224, 0.2007, -0.002], ["H", "4a", 0.2831, 0.0226, 0.8962], ["H", "4a", 0.236, 0.3269, 0.2514], ["H", "4a", 0.332, 0.3772, 0.9824], ["H", "4a", 0.328, 0.2432, 0.8009], ["H", "4a", 0.3465, 0.0808, 0.2502], ["H", "4a", 0.4112, 0.1369, 0.4544], ["H", "4a", 0.4714, 0.4178, 0.7864], ["H", "4a", 0.4341, 0.212, 0.3477], ["H", "4a", 0.4855, 0.3449, 0.6747], ["O", "4a", -0.012, 0.2408, 0.6003], ["O", "4a", 0.1458, 0.114, 0.7211], ["N", "4a", 0.1555, 0.3819, 0.6968]], "relaxed_in": "r²SCAN+rVV10", "starting_structure": "a measured one from the Crystallography Open Database"}, "ground_state": {"method": "r²SCAN+rVV10", "program": "dft", "energy_above_hull_meV_per_atom": 130, "magnetic_order": "none"}, "notes_on_the_results": {"notes": ["Electrons, whose edge lies at the zone-boundary point k = (0.5, 0.5, 0): 1.75 mₑ at 3° from a, 5.04 at 3° from the normal to the ab plane and 210 along b, with a harmonic mean of 3.88. Their density-of-states mass, with all bands and valleys, is 5.69 mₑ. At the edge's own wavevector, the next band lies 0.14 eV higher. Among the states within 0.1 eV of the edge, that vertical distance falls to about 0.01 eV.", "Holes, whose edge lies at the zone-boundary point k = (0.5, 0.5, 0): 11.7 mₑ along c, 160 along b and 160 normal to the bc plane, with a harmonic mean of 30.5. Their density-of-states mass, with all bands and valleys, is 18.0 mₑ. At the edge's own wavevector, the next band lies 0.08 eV lower. Among the states within 0.1 eV of the edge, that vertical distance falls to zero."], "on_the_method": {"known_error": "We have no test on crystals of molecules or on bands as narrow as its electrons' and holes', whose masses depend strongly on the functional, and whose real carriers often hop as small polarons."}}, "run_times": {"this_property": ["r²SCAN+rVV10 single point with band energies, 6 runs (70 atoms, 16 k-points): from 8 s (bands at 1 k-point) to 2.6 min (bands at 320 k-points) on 16 vCPUs, summing to 6.8 min.", "BoltzTraP2, band interpolation and Boltzmann transport (70 atoms, 8 bands, 293 irreducible k-points): 3 s on 4 vCPUs (AMD EPYC).", "Together these used 1.8 vCPU-hours."]}}